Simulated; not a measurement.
{"formula": "In4Sn2Bi", "space_group": "R-3m", "property": "Bader charges", "method": {"name": "r²SCAN, with Bader's analysis of the density", "program": "our DFT code", "known_error": "In our tests on over 100 crystals, our DFT code's and VASP's mean charges of an element differed by 0.01 e in the median, and by about 0.3 e at most, in perchlorates, where our DFT code's match a calculation with all the electrons."}, "notes": ["Sites are numbered by element in the order of the structure's list, and are given only where an element's atoms differ by 0.05 e or more.", "A Bader charge is not an oxidation state: in a salt it's usually smaller, and in an alloy it also counts how the atoms share the space.", "Our own script averages the atoms' charges, and gives any maximum of the density on a bond between two like atoms of a non-metal or metalloid to those atoms.", "Electrons between the atoms, as in an electride, count as an atom's unless the density has a maximum there.", "The values leave out spin–orbit coupling.", "The remaining notes are on the crystal's structure and ground state.", "r²SCAN puts grey tin, the reference for Sn, about 0.1 eV per atom too far below white tin, the metal (against the real difference in Mehl et al., arXiv:2010.07168). So a metal's formation energy can be about 0.1 eV too high for each Sn atom, as our fit to measured intermetallics also finds, with a wide scatter. That changes its energy above the hull only where elemental Sn is a competing phase."], "structure": {"cell": {"a": 3.392, "c": 58.271}, "sites": [["In", "6c", 0, 0, 0.1439], ["In", "6c", 0, 0, 0.2832], ["Sn", "6c", 0, 0, 0.4308], ["Bi", "3a", 0, 0, 0]], "relaxed_in": "r²SCAN", "starting_structure": "a calculated one from the Alexandria database"}, "values": {"mean_charges_e": {"In": 0.06, "Sn": -0.07, "Bi": -0.1}, "charges_of_unlike_sites_e": {"In1": 0.03, "In2": 0.09}, "mean_basin_volumes_Å3": {"In": 26.4, "Sn": 28.3, "Bi": 31.1}}, "ground_state": {"method": "r²SCAN", "program": "our DFT code", "energy_above_hull_meV_per_atom": 132, "magnetic_order": "none"}, "run_times": {"this_property": ["Our DFT code, r²SCAN single point with Bader charges (7 atoms, 529 k-points): 21 s on 4 vCPUs (AMD EPYC)."]}}